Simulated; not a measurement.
{"formula": "TlTmIn2Cl6", "space_group": "R-3", "property": "band gap", "method": {"name": "HSE06, without phonons or spin–orbit coupling, but for the values that name the coupling", "program": "our DFT code", "known_error": "In our tests on six semiconductors with 4f electrons in the core, HSE06's gap was narrower than the measured one, mostly an edge of absorption, by 0.35 eV on average and by up to 0.6."}, "notes": ["Real 4f levels can lie within the gap, and absorb light below it.", "In our tests on five halides of Tl or Pb, HSE06's gap with the coupling was 0.4 to 1.0 eV narrower than the measured one.", "Coordinates of k are in the reciprocal axes of the conventional cell.", "The remaining notes are on the crystal's structure and ground state.", "Tm is calculated as trivalent, with its 4f electrons held in the core, so their moment and levels are left out. Its PAW file is pslibrary's, regenerated with an added f projector that was set by agreement with VASP.", "Tm's empty 4f level may really lie below the conduction band, and narrow the gap.", "The ground state's values with spin–orbit coupling are our DFT code's without it, plus the changes that VASP finds in r²SCAN, since our DFT code can't add it with our PAW files that hold 4f electrons in the core."], "caution": "The crystal's structure or ground state is in some doubt; see the notes after the results.", "values": {"band_gap_eV": 3.63, "gap_type": "direct", "valence_top_at": "zone-boundary point k = (0, 0, 1.5)", "conduction_bottom_at": "zone-boundary point k = (0, 0, 1.5)", "least_direct_gap_eV": 3.63, "band_gap_with_spin_orbit_eV": 3.55, "least_direct_gap_with_spin_orbit_eV": 3.55}, "structure": {"cell": {"a": 8.135, "c": 16.157}, "sites": [["Tl", "3a", 0, 0, 0], ["Tm", "3b", 0, 0, 0.5], ["In", "6c", 0, 0, 0.2612], ["Cl", "18f", 0.0311, 0.2687, 0.5954]], "relaxed_in": "r²SCAN+rVV10", "starting_structure": "a calculated one from the Alexandria database"}, "ground_state": {"method": "r²SCAN+rVV10", "program": "our DFT code", "energy_above_hull_meV_per_atom": 32, "band_gap_eV": 3.14, "band_gap_with_spin_orbit_eV": 3.07, "magnetic_order_without_4f_moments": "none"}, "notes_on_the_results": {"notes": ["The valence bands are as high at a point near k = (0, 0, 1), to within 0.01 eV.", "The gap with spin–orbit coupling is HSE06's, less the 0.08 eV that the coupling takes from the gap in VASP's r²SCAN on this structure. That is only an estimate. The least direct gap with it is estimated in the same way. The coupling can't be added in our DFT code, since our PAW files with 4f electrons in the core are only scalar-relativistic.", "The remaining notes are on the crystal's structure and ground state.", "The crystal's relaxation moved far from the starting structure.", "The crystal's relaxation began in space group R3 with 10 atoms in the primitive cell, and ended within 0.03 Å of the higher symmetry of space group R-3."]}, "run_times": {"this_property": ["Our DFT code, HSE06 single point with band energies (10 atoms, 3×3×3 k-mesh, bands at 3 k-points): 53 s on 16 vCPUs (Intel Xeon)."]}}